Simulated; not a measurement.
{"formula": "Ca4Ru2O9", "space_group": "P2_1/c", "property": "refractive index and optical absorption", "method": {"name": "r²SCAN by independent particles, moved to HSE06's gap, without excitons, local fields, phonons or spin–orbit coupling", "program": "dft", "known_error": "We have no test on magnets, and in our tests on 54 other crystals with direct gaps over 1.2 eV, it missed the refractive index measured below the gap by 3% on average."}, "notes": ["In a magnet one shift for all transitions is crude, and those within an ion's own shell, which colour many such crystals, are missing.", "The onsets share the error of HSE06's gap. In our one test on a magnet of a 4d or 5d metal HSE06's gap was about 2 eV wider than the measured one, and in 44 magnetic insulators of 3d metals it missed by 0.7 eV on average.", "The remaining notes are on the crystal's structure and ground state.", "r²SCAN can choose the wrong magnetic order, or give one to a crystal that really has none."], "caution": "The crystal's structure or ground state is in some doubt; see the notes after the results.", "values": {"refractive_index_at_long_wavelengths": 2.36, "electronic_permittivity": 5.58, "refractive_index_at_589_nm": 2.57, "refractive_index_at_589_nm_by_polarisation": {"at 16° from c": 2.55, "at 17° from a": 2.57, "along b": 2.6}, "birefringence_at_long_wavelengths": 0.039, "birefringence_at_589_nm": 0.058, "abbe_number": null, "onset_of_direct_absorption_at_1_per_μm_eV": 2.72, "onset_above_band_gap_eV": 0.16, "onset_of_direct_absorption_at_10_per_μm_eV": 2.9, "direct_absorption_at_589_nm_per_μm": 0, "efficiency_of_an_ideal_solar_cell_0.5_μm_thick_by_direct_absorption_percent": 8.4}, "structure": {"cell": {"a": 13.525, "b": 5.683, "c": 9.541, "beta": 90.92}, "sites": [["Ca", "2a", 0, 0, 0], ["Ca", "2b", 0.5, 0, 0], ["Ca", "4e", 0.0799, 0.0596, 0.332], ["Ca", "4e", 0.2553, 0.5631, 0.512], ["Ca", "4e", 0.4085, 0.059, 0.6641], ["Ru", "4e", 0.1689, 0.5033, 0.1734], ["Ru", "4e", 0.3299, 0.0064, 0.3395], ["O", "4e", 0.0588, 0.1767, 0.6091], ["O", "4e", 0.0938, 0.717, 0.6499], ["O", "4e", 0.1291, 0.0395, 0.8594], ["O", "4e", 0.2151, 0.535, 0.9709], ["O", "4e", 0.2503, 0.2043, 0.2009], ["O", "4e", 0.2847, 0.7062, 0.2363], ["O", "4e", 0.3679, 0.2175, 0.9349], ["O", "4e", 0.4049, 0.6815, 0.966], ["O", "4e", 0.4403, 0.0367, 0.2191]], "relaxed_in": "r²SCAN", "starting_structure": "a guess, made by putting other elements into another crystal's structure, and relaxing or resizing it with learned potentials"}, "ground_state": {"method": "r²SCAN", "program": "dft", "energy_above_hull_meV_per_atom": 0, "magnetic_order": "antiferromagnetic"}, "notes_on_the_results": {"notes": ["Every transition is moved up by 1.28 eV, which makes the least direct gap 2.59 eV, as in HSE06. The band gap in HSE06 is 2.56 eV, and without phonons nothing is absorbed between the two.", "The transition across r²SCAN's least direct gap, at Γ, is forbidden or nearly so: its Kane energy 2|p|²/m is under 0.01 eV. The first transition at that point whose mean Kane energy is 1 eV or more lies 1.46 eV higher.", "The polarisations' onsets lie close together: their spread, from where one reaches 1 per μm to where all do, is 0.04 eV.", "Up to 10 eV, the mean ε₂, smoothed, has peaks of 6.7 at 3.1 eV, 7.6 at 4.3 eV, 4.8 at 6.2 eV and 7.2 at 7.9 eV.", "The mean index rises by 0.2796 from 656 to 486 nm, for an Abbe number of 5.6, which doesn't count, since the crystal absorbs at or near those wavelengths.", "Sunlight (AM1.5G) offers 5.5 mA/cm² above the band gap of 2.56 eV, of which a film 500 nm thick on a mirror, with no reflection at its front, absorbs 4.1. With only the radiative loss of a perfect absorber with that gap, a film's efficiency would be 8.4%.", "The remaining notes are on the crystal's structure and ground state.", "Without a U, the gap in r²SCAN of a compound with moments on an open d shell can be several times too narrow.", "The ground state leaves out spin–orbit coupling, which is strong on Ru, and can change or remove the moments, and with them the order and any gap."]}, "run_times": {"this_property": ["HSE06 single point with band energies (60 atoms, 8 k-points, bands at 4 k-points, spin-polarised): 2.7 min on 32 vCPUs (AMD EPYC).", "r²SCAN single point with independent-particle optics, 2 runs (60 atoms, 60 k-points, spin-polarised): 7.0 min (1 k-point for the optics, 194 empty bands) and 1.8 h (284 empty bands) on 16 vCPUs (AMD EPYC).", "Together these used 33 vCPU-hours."]}}